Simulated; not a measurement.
{"formula": "NiCo3As3S5", "space_group": "R3", "property": "electric field gradients and quadrupole couplings", "method": {"name": "r²SCAN", "program": "our DFT code", "known_error": "In our tests on 74 crystals, none a known magnet or with a U, 83 quadrupole couplings lay typically 10% from the measured ones, but small ones can be far off, and in four salts with nearly degenerate d orbitals Fe's Mössbauer splittings were mostly 1.6 to 3 times too large."}, "notes": ["The gradients are for atoms at rest. Vzz is the tensor's principal value of largest size. A coupling is the size of eQVzz/h, for the isotope's tabulated quadrupole moment Q (Stone, IAEA, INDC(NDS)-0833, 2021). A site's number counts its element's sites in the structure's order.", "The gradient at Ni is less sure than the known error says. In our repeats of gradients over 0.3 × 10²¹ V/m² that passed our other checks, our DFT code's and VASP's sizes differed by over a quarter at 17 of 48 sites of Ni and 12 of 44 of Ir, against 4% of all others.", "The gradients are those of the magnetic state, whose order, uneven filling of the orbitals or slight distortion can give a site a gradient or an asymmetry that the structure's symmetry forbids. Where it makes a site's atoms differ, the largest is given. An NQR line leaves out the hyperfine field of that order, which would split it.", "The remaining notes are on the crystal's structure and ground state.", "r²SCAN can give a metal moments that are too large, or that the real one lacks, and can choose the wrong order."], "caution": "Some of these results are doubtful; see the notes after them.", "values": {"sites": {"Ni": {"Vzz_1e21_V_per_m2": -2.39, "asymmetry": 0.0, "isotope": "61Ni", "quadrupole_coupling_size_MHz": 9.35, "highest_NQR_line_MHz": 4.68}, "Co": {"Vzz_1e21_V_per_m2": 3.43, "asymmetry": 0.83, "isotope": "59Co", "quadrupole_coupling_size_MHz": 34.9, "highest_NQR_line_MHz": 6.91}, "As": {"Vzz_1e21_V_per_m2": 22.8, "asymmetry": 0.36, "Vzz_axis": "towards a neighbouring S", "isotope": "75As", "quadrupole_coupling_size_MHz": 172, "highest_NQR_line_MHz": 87.7}, "S1": {"Vzz_1e21_V_per_m2": 16.1, "asymmetry": 0.0, "isotope": "33S", "quadrupole_coupling_size_MHz": 27.0, "highest_NQR_line_MHz": 13.5}, "S2": {"Vzz_1e21_V_per_m2": 16.4, "asymmetry": 0.0, "isotope": "33S", "quadrupole_coupling_size_MHz": 27.4, "highest_NQR_line_MHz": 13.7}, "S3": {"Vzz_1e21_V_per_m2": 6.72, "asymmetry": 0.19, "isotope": "33S", "quadrupole_coupling_size_MHz": 11.3, "highest_NQR_line_MHz": 5.68}}}, "structure": {"cell": {"a": 7.913, "c": 9.656}, "sites": [["Ni", "3a", 0, 0, 0], ["Co", "9b", 0.0002, 0.5059, 0.9922], ["As", "9b", 0.0077, 0.2554, 0.8657], ["S", "3a", 0, 0, 0.3794], ["S", "3a", 0, 0, 0.6049], ["S", "9b", 0.0875, 0.6779, 0.7895]], "relaxed_in": "r²SCAN", "starting_structure": "a calculated one, made by putting other elements into a structure from the Materials Project or the Crystallography Open Database and relaxing it with the learned potential PET-OMat"}, "ground_state": {"method": "r²SCAN", "program": "our DFT code", "energy_above_hull_meV_per_atom": 52, "magnetic_order": "ferromagnetic"}, "notes_on_the_results": {"notes": ["By Löwdin's projections, As's p orbital along the axis of Vzz holds 0.86 electrons, and the two across it 1.24 each on average. These counts move charge from anions to cations, so they compare only between sites with like neighbours, and to about 0.03 electron. In our tests such counts followed large changes of a gradient, but not always those of about 10%.", "At Ni, Co, S1, S2 and S3, a coarser mesh of k-points may change the gradient by up to a quarter, or by 0.04 × 10²¹ V/m² where it is small.", "Where the asymmetry is near 1, Vzz's sign and axis say little.", "The remaining notes are on the crystal's structure and ground state.", "The Ni ions lie on a symmetry axis and, by a rough count from the net moment, may have their d level partly filled, and no run started from a Jahn–Teller distortion that alternates from ion to ion. So r²SCAN could have missed a gap that needs such a distortion, or an order of the orbitals or charges."]}, "run_times": {"this_property": ["Our DFT code, r²SCAN single point with electric field gradients, 2 runs (12 atoms, spin-polarised): 59 s (500 k-points) and 1.9 min (1,024 k-points) on 16 vCPUs (AMD EPYC).", "Our DFT code, r²SCAN single point (12 atoms, 500 k-points, spin-polarised): 75 s on 16 vCPUs (AMD EPYC).", "Together these used 66 vCPU-minutes."]}}